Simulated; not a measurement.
{"material": "amorphous Hf₆₇Si₂₆Zr₇ oxide", "nominal_atomic_percent": {"Hf": 22.33, "O": 66.67, "Si": 8.67, "Zr": 2.33}, "how_its_cells_were_made": "The learned potential PET-MAD-S 1.6 cooled 6 melts of about 100 atoms (starting temperature 4200 to 4400 K) at 92 to 98 K/ps, with its pressure corrected to DFT's, to 45% of their starting temperature, and then to 300 K in a few ps. VASP, in r²SCAN+rVV10 without spin, then relaxed each glass's atoms and volume at 0 K. Springs kept the hot anions from pairing. So fast a quench leaves more disorder than a real glass has, and the composition may really crystallise or unmix.", "cell": "Number 3 of 6. One cell's values scatter about the glass's.", "atoms_in_the_cell": {"Hf": 23, "O": 68, "Si": 9, "Zr": 2}, "structure": {"method": "A learned potential's quench, last relaxed in r²SCAN+rVV10 by our DFT code.", "cubic_cell_side_angstrom": 10.893, "positions_angstrom": {"Hf": [[4.11, 0.27, 5.46], [1.66, 5.93, 4.18], [9.94, 0.37, 2.84], [10.61, 3.88, 5.8], [3.19, 8.21, 6.54], [10.7, 3.52, 2.72], [5.85, 7.17, 10.89], [8.97, 6.32, 3.14], [0.59, 8.28, 8.25], [6.36, 8.7, 7.12], [0.51, 2.54, 10.07], [7.31, 9.74, 3.97], [1.94, 4.99, 7.9], [1.02, 8.58, 1.24], [8.66, 0.24, 9.32], [2.37, 0.76, 2.02], [7.79, 4.71, 0.08], [7.49, 3.49, 3.23], [8.79, 0.79, 6.31], [8.57, 8.86, 1.03], [2.47, 10.58, 9.71], [6.07, 5.62, 8.05], [0.02, 5.61, 0.51]], "O": [[6.59, 10.0, 8.67], [7.53, 2.66, 5.39], [5.67, 2.73, 3.45], [2.48, 9.89, 1.13], [10.4, 9.85, 1.46], [3.39, 6.75, 4.99], [7.05, 5.54, 3.54], [0.75, 3.79, 0.93], [3.05, 5.39, 2.86], [4.01, 5.1, 8.59], [9.19, 4.82, 1.64], [3.75, 4.76, 0.5], [7.61, 6.7, 0.74], [4.34, 1.17, 1.5], [5.23, 1.82, 6.37], [0.99, 10.41, 3.57], [8.07, 10.54, 2.17], [9.74, 10.72, 7.73], [0.2, 5.71, 2.74], [8.12, 8.14, 2.98], [6.05, 7.52, 8.93], [10.89, 3.84, 8.09], [6.34, 3.5, 7.84], [9.77, 4.26, 10.18], [8.12, 5.31, 8.88], [3.47, 1.29, 3.77], [9.51, 5.35, 6.93], [4.74, 2.86, 9.9], [9.34, 4.38, 4.23], [7.42, 6.85, 6.61], [4.98, 7.04, 6.8], [0.62, 1.68, 2.43], [7.03, 3.45, 1.28], [0.99, 9.01, 10.09], [2.45, 3.23, 7.05], [1.85, 6.61, 0.71], [4.35, 10.0, 10.06], [3.66, 1.03, 8.35], [9.06, 2.23, 2.84], [1.13, 5.45, 6.11], [6.05, 8.24, 4.7], [2.17, 3.89, 9.65], [9.56, 7.0, 4.92], [10.28, 2.0, 5.83], [1.23, 1.28, 8.56], [4.36, 7.14, 1.31], [2.16, 9.55, 7.93], [8.89, 9.34, 10.07], [7.31, 10.11, 6.03], [9.13, 10.63, 4.53], [3.17, 9.46, 4.72], [4.63, 9.65, 6.79], [5.67, 4.64, 5.85], [7.68, 1.41, 7.93], [1.49, 7.92, 3.22], [1.88, 1.28, 0.08], [6.47, 9.11, 0.41], [2.38, 0.8, 6.12], [5.98, 5.28, 10.14], [9.69, 7.94, 7.41], [5.67, 0.14, 3.78], [0.01, 6.19, 9.17], [1.17, 8.39, 5.74], [2.19, 7.04, 7.92], [9.81, 1.45, 10.37], [10.1, 7.38, 1.13], [6.57, 0.78, 10.34], [1.06, 3.84, 4.26]], "Si": [[6.22, 3.13, 6.21], [3.79, 4.13, 9.93], [3.24, 5.98, 1.39], [2.38, 1.67, 7.47], [9.76, 5.03, 8.62], [1.6, 9.13, 4.34], [4.93, 1.4, 2.97], [9.05, 6.86, 6.42], [5.94, 10.17, 10.19]], "Zr": [[5.42, 6.4, 4.77], [5.65, 1.68, 8.64]]}}, "density": {"method": "The volume that VASP's r²SCAN+rVV10 gave after the learned potential's quench.", "known_error": "It was 4% from the measured density (root mean square) in 45 oxide glasses and dense films.", "g_per_cm3": 7.23}, "thermal_conductivity": {"method": "Calculated by the harmonic theory of Allen and Feldman, in r²SCAN+rVV10 without spin, by our plane-wave PAW DFT code. That relaxed the cell's atoms again at its volume, to 0.003 eV/Å, and found its force constants by perturbation theory, at 500 eV and Γ. They were interpolated to 4×4×4 wavevectors, with the long-ranged forces of the Born charges. A mode's diffusivity sums its couplings to the others by the heat flux, and we gave that sum's delta function a Gaussian's standard deviation of 1.2 meV, which is four spacings of the lower half of the modes. The modes have Bose–Einstein statistics, and the structure is frozen at every temperature. Anharmonicity, the long free paths of sound waves, any electrons' heat and a film's interfaces are left out.", "known_error": "It usually reads low, and it failed its check on films. For about 55 bulk oxide glasses at room temperature, it gave a median 0.8 of the measured value, and 0.65 to 1.1 for eight in ten. About a quarter of those were measured as diffusivities, which we multiplied by our own heat capacities. For 19 oxide and nitride films the median was 0.8 too, but that range was 0.5 to 1.6, and it predicted the changes between one laboratory's films no better than assuming none. In–Zn and In–Ga–Zn oxides read 0.45 to 0.75, and no oxide of Hf or Zr could be checked. Other temperatures are nearly unchecked, and the cold values can be much lower still, as Si₃N₄'s was at 100 K.", "cautions": ["Some of these results are doubtful; see the notes after them."], "at_300_k_w_per_m_k": 0.715, "along_x_y_and_z_at_300_k_w_per_m_k": [0.663, 0.732, 0.75], "by_temperature_w_per_m_k": {"100 K": 0.374, "150 K": 0.498, "200 K": 0.592, "250 K": 0.662, "300 K": 0.715, "400 K": 0.784, "500 K": 0.824, "600 K": 0.849}, "notes_on_the_results": {"cautions": ["In this cell, some interpolated modes away from Γ are imaginary, and are left out."]}}, "dielectric_response": {"method": "Perturbation theory in r²SCAN+rVV10 by our DFT code, on a shifted 2×2×2 mesh, with the ions' part from the harmonic modes at Γ. One soft mode can dominate that part in a cell.", "known_error": "These weren't themselves checked against measurements. In 356 oxide cells both constants were a median 2% above those of a method in VASP, whose static constant erred by about 25% against measured oxides. That one was 1.6 to 1.8 times too high for five of nine films with much La or Zr, and only 0.4 to 0.6 of the four highest measured constants, those of Nb₂O₅, SrTa₂O₆, LaLuO₃ and a bismuth borate.", "electronic_dielectric_constant": 3.74, "static_dielectric_constant": 14.2, "mean_born_charges_e": {"Hf": 4.79, "O": -2.23, "Si": 3.48, "Zr": 4.91}}, "run_times": ["r²SCAN+rVV10 relaxation, perturbation theory with a field and Allen–Feldman sums in our DFT code (102 atoms): 712 s on 16 vCPUs (AMD EPYC)."]}